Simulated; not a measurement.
{"material": "HfO2 with La on 12.5% of the cation sites and F on 6.25% of the anion sites, stress-free", "series": ["Fluorite oxides with 4 La on cation sites and 4 F on anion sites, in a cell of 32 formula units, stress-free: the host changes", "HfO2 with 4 X on cation sites and 4 F on anion sites, in a cell of 32 formula units, stress-free: the element X changes", "HfO2 with n La on cation sites and n F on anion sites, in a cell of 32 formula units, stress-free: the number n changes"], "method": "Plane-wave PAW DFT in our DFT code, with static nuclei, in a neutral periodic cell of 32 formula units, Hf28La4O60F4. Structures were searched with the learned potential PET-MAD, which also proposed the steps, and relaxed on r²SCAN+rVV10's forces at the k-point (¼, ¼, ¼). Values in r²SCAN, PBEsol and LDA are each relaxed again in that functional, on its own lattice, and HSE06's are single points on the r²SCAN+rVV10 structures. Energies, gaps and charges are taken on four k-points that include Γ, after a search for lower electronic states, which also tries spin in the main method, and in the others if the gap is narrow. A gap is between the last filled and the first empty level there, a defect's included. The smooth cutoff is centred at 570 eV, or 510 eV in HSE06. The cell's edges are free and its angles held. The polar phase's long axis is a, its polar and spacer layers alternate along b, and its polar axis is c. Space groups are those of the pure oxides. The starting state was tested for a plateau by relaxing its atoms further, towards 0.001 eV/Å, and then its cell if they moved, and any fall of over 0.5 meV per formula unit was kept. The reversed states and any minimum on a route weren't tested so. The cations are in one fixed quasi-random arrangement. Coordinations are Hoppe's effective ones, with their weighted bond lengths. The dopants' and vacancies' sites aren't searched again in the reversed state, so it can differ in energy. Uniform reversal is a climbing elastic band on which the rows of anions along c are held in step, as is the ions' net shift along a and b. The atoms are otherwise free. A barrier is its top over the starting state. That top wasn't tested for a second unstable direction, so a lower way may lie beside it. The polarisation is half the charge that a reversal moves along c, by Berry phases. Those phases, and the images' and the reversed state's energies, are at (¼, ¼, ¼). The steepest slope is the field along c at which the band's own path would run downhill throughout. Nothing is relaxed in a field, so it only estimates the intrinsic coercive field. Real films switch by nuclei and moving walls, at lower fields. The free path holds no atoms, and its barrier depends on the cell's size. It was searched with PET-MAD, on which its way between the saddles rests. The other methods have only the saddle that is highest in the main one.", "known_errors": ["The checks against measurements give mean differences, for r²SCAN+rVV10 unless another method is named. Our marks were set beforehand. A value's is in brackets, and changes between compositions or stresses have to be within 50% of their size, with 80% going the right way.", "The polarisation by the tetragonal route, against spontaneous ones inferred from Y-doped HfO2 films: 12% off on 3 values (mark 20%). This met our marks.", "That polarisation, against √3 times the remanent one of (111) HfO2 films with Ce, Y or Zr: 2.1 times as large on 5 values (mark 20%); the changes are 46% off; 2 of 2 go the right way. This missed our marks. A remanent value counts only the part of a film that is polar and switches.", "The steepest slope of a uniform reversal's energy against its polarisation, on the route where it's least, against the coercive fields along c of (111) HfO2 films with Ce, Y or Zr: 7.7 times as large on 5 values (mark 50%). This missed our marks. Films switch by nuclei and moving walls.", "Barriers have no measured values. Other dopants weren't checked, nor the effects of vacancies or strain.", "VASP's r²SCAN+rVV10 differs by 4% on 22 barriers (of 74 meV per formula unit on average).", "In undoped crystals, on 24 barriers (of 106 meV per formula unit on average), the differences from the RPA are 5% for r²SCAN+rVV10, 7% for r²SCAN, 5% for PBEsol, 9% for LDA and 12% for HSE06.", "The free path is searched twice, the second time harder, and the lower sound one is kept. ", "Our DFT code warns that the Berry phases' mesh is coarse, but 2×2×4 k-points changed 15 polarisations by 0.3% at most.", "Another quasi-random arrangement of the dopants changed 48 uniform barriers by 11% on average, and 37 meV per formula unit at most."], "doubts": ["Some of these results are doubtful; see the notes after them."], "starting_state": {"r²SCAN+rVV10": {"a_b_c_A": [5.302, 5.097, 5.155], "volume_per_cation_site_A3": 34.83, "by_element": {"La": {"coordination": 7.1, "bond_A": 2.4, "bader_charge_e": 2.16}, "Hf": {"coordination": 6.7, "bond_A": 2.133, "bader_charge_e": 2.73}, "O": {"coordination": 3.3, "bond_A": 2.144, "bader_charge_e": -1.36}, "F": {"coordination": 2.6, "bond_A": 2.205, "bader_charge_e": -0.81}}, "mean_anion_shifts_from_fluorite_A": {"tetragonal_along_a": 0.337, "polar_along_c": 0.27, "antipolar_along_c": 0.277}}, "gap_eV": {"r²SCAN+rVV10": 4.74, "HSE06": 5.91}}, "uniform_reversal": {"by the tetragonal structure": {"motion": "The threefold oxygens go back through their fluorite sites, and the same layers end polar.", "barrier_meV_per_formula_unit": {"r²SCAN+rVV10": 73.5, "r²SCAN": 63.7, "PBEsol": 66.2, "LDA": 72.4, "HSE06": 63.8}, "polarisation_uC_per_cm2": {"r²SCAN+rVV10": 43.7, "r²SCAN": 41.1, "PBEsol": 43.6, "LDA": 46.0}, "steepest_slope_as_a_field_there_and_back_MV_per_cm": {"r²SCAN+rVV10": [16.0, 10.3], "r²SCAN": [16.8, 9.2], "PBEsol": [16.8, 9.7], "LDA": [18.3]}, "reversed_state's_energy_meV_per_formula_unit": {"r²SCAN+rVV10": 43.0, "r²SCAN": 38.5, "PBEsol": 39.5, "LDA": 44.7}, "r²SCAN+rVV10": {"tetragonal_minimum": "a distorted one, in which only 29% of the Hf and Zr that could have eight bonds keep them", "anions'_mean_travel_against_the_cations_A": 0.52, "effective_charge_of_an_anion_over_that_travel_e": -1.82, "images": {"charge_switched_uC_per_cm2": [0.0, 6.7, 13.6, 21.3, 30.0, 39.7, 47.7, 52.4, 58.0, 64.9, 73.8, 81.3, 87.3], "energy_meV_per_formula_unit": [0.0, 10.7, 32.5, 52.7, 61.3, 49.7, 38.2, 48.3, 66.5, 73.4, 67.2, 51.8, 43.0], "largest_force_left_eV_per_A": 0.05}}, "top": {"r²SCAN+rVV10": {"a_b_c_A": [5.328, 5.144, 5.136], "volume_per_cation_site_A3": 35.19, "by_element": {"La": {"coordination": 7.4, "bond_A": 2.415, "bader_charge_e": 2.16}, "Hf": {"coordination": 6.2, "bond_A": 2.118, "bader_charge_e": 2.73}, "O": {"coordination": 3.1, "bond_A": 2.135, "bader_charge_e": -1.36}, "F": {"coordination": 2.5, "bond_A": 2.203, "bader_charge_e": -0.81}}, "mean_anion_shifts_from_fluorite_A": {"tetragonal_along_a": 0.313, "polar_along_c": -0.111, "antipolar_along_c": -0.104}}, "gap_eV": {"r²SCAN+rVV10": 4.75, "HSE06": 5.91}}}, "with the layers changing roles": {"motion": "The spacer layers turn polar as the polar ones turn into spacers. Halfway is the Pbcn structure, or the tetragonal one where the antipolar shift vanishes.", "barrier_meV_per_formula_unit": {"r²SCAN+rVV10": 95.7, "r²SCAN": 71.9, "PBEsol": 89.5, "LDA": 136.6}, "HSE06_along_the_band": {"about": "The r²SCAN+rVV10 top is image 9, where the start is 0. HSE06 was run on each inner image whose r²SCAN+rVV10 energy over the start is positive and exceeds 80% of HSE06's at that top, and its highest counts as its top. Its own path wasn't relaxed.", "energy_by_image_meV_per_formula_unit": {"3": 38.2, "4": 42.4, "5": 36.9, "6": 22.9, "7": 29.0, "8": 44.9, "9": 55.8, "10": 64.3, "11": 65.3, "the band's end": 66.8}}, "another_way": "In r²SCAN+rVV10 this band keeps an antipolar shift halfway, as the Pbcn structure does. A second band to the same state, begun by the tetragonal structure, has a barrier of 83.6 meV per formula unit. So this route's other values aren't for the lowest way to that state.", "polarisation_uC_per_cm2": {"r²SCAN+rVV10": 44.5, "r²SCAN": 41.9, "PBEsol": 43.9, "LDA": 46.4}, "steepest_slope_as_a_field_there_and_back_MV_per_cm": {"r²SCAN+rVV10": [15.7, 5.7], "r²SCAN": [9.0], "PBEsol": [15.0, 6.1], "LDA": [19.3, 15.1]}, "reversed_state's_energy_meV_per_formula_unit": {"r²SCAN+rVV10": 70.8, "r²SCAN": 66.8, "PBEsol": 67.9, "LDA": 73.3}, "antipolar_shift_near_halfway_A": {"r²SCAN+rVV10": 0.37, "r²SCAN": 0.38, "PBEsol": 0.37, "LDA": 0.34}, "r²SCAN+rVV10": {"anions'_mean_travel_against_the_cations_A": 0.512, "effective_charge_of_an_anion_over_that_travel_e": -1.89, "images": {"charge_switched_uC_per_cm2": [0.0, 8.5, 17.7, 26.3, 33.4, 39.4, 44.4, 50.8, 56.1, 61.1, 68.8, 79.7, 89.0], "energy_meV_per_formula_unit": [0.0, 13.8, 42.9, 70.8, 86.2, 90.7, 87.2, 88.9, 94.4, 95.6, 89.5, 78.5, 70.8], "largest_force_left_eV_per_A": 0.04}}, "top": {"r²SCAN+rVV10": {"a_b_c_A": [5.56, 5.095, 5.191], "volume_per_cation_site_A3": 36.76, "by_element": {"La": {"coordination": 6.6, "bond_A": 2.389, "bader_charge_e": 2.17}, "Hf": {"coordination": 5.8, "bond_A": 2.09, "bader_charge_e": 2.73}, "O": {"coordination": 2.8, "bond_A": 2.104, "bader_charge_e": -1.36}, "F": {"coordination": 2.3, "bond_A": 2.185, "bader_charge_e": -0.81}}, "mean_anion_shifts_from_fluorite_A": {"tetragonal_along_a": 0.464, "polar_along_c": -0.09, "antipolar_along_c": 0.301}}, "gap_eV": {"r²SCAN+rVV10": 5.06, "HSE06": 6.23}}}, "across the cation planes": {"motion": "The threefold oxygens go on through a plane of cations, by the Pbcm structure. That moves charge the opposite way to the other two routes.", "barrier_meV_per_formula_unit": {"r²SCAN+rVV10": 149.2, "r²SCAN": 158.1, "PBEsol": 149.5, "LDA": 150.0, "HSE06": 173.8}, "polarisation_uC_per_cm2": {"r²SCAN+rVV10": 65.3, "r²SCAN": 66.2, "PBEsol": 65.5, "LDA": 65.5}, "steepest_slope_as_a_field_there_and_back_MV_per_cm": {"r²SCAN+rVV10": [17.0, 15.3], "r²SCAN": [17.7, 16.0], "PBEsol": [17.3, 15.7], "LDA": [16.3]}, "reversed_state's_energy_meV_per_formula_unit": {"r²SCAN+rVV10": 21.1, "r²SCAN": 20.9, "PBEsol": 19.3, "LDA": 20.2}, "r²SCAN+rVV10": {"anions'_mean_travel_against_the_cations_A": 0.747, "effective_charge_of_an_anion_over_that_travel_e": -1.9, "images": {"charge_switched_uC_per_cm2": [0.0, 6.5, 15.9, 29.8, 47.2, 66.6, 83.6, 99.1, 112.8, 123.2, 130.6], "energy_meV_per_formula_unit": [0.0, 8.6, 37.6, 88.8, 134.5, 148.9, 136.9, 101.8, 57.4, 29.1, 21.1], "largest_force_left_eV_per_A": 0.04}}, "top": {"r²SCAN+rVV10": {"a_b_c_A": [5.308, 5.03, 5.135], "volume_per_cation_site_A3": 34.27, "by_element": {"La": {"coordination": 7.1, "bond_A": 2.412, "bader_charge_e": 2.16}, "Hf": {"coordination": 6.2, "bond_A": 2.115, "bader_charge_e": 2.71}, "O": {"coordination": 3.0, "bond_A": 2.12, "bader_charge_e": -1.36}, "F": {"coordination": 2.3, "bond_A": 2.194, "bader_charge_e": -0.81}}, "mean_anion_shifts_from_fluorite_A": {"tetragonal_along_a": 0.361, "polar_along_c": 0.659, "antipolar_along_c": 0.657}}, "gap_eV": {"r²SCAN+rVV10": 4.41, "HSE06": 5.5}}}}, "easiest_uniform_route": {"r²SCAN+rVV10": "by the tetragonal structure", "r²SCAN": "by the tetragonal structure", "PBEsol": "by the tetragonal structure", "LDA": "by the tetragonal structure", "note": "r²SCAN+rVV10 counts the second band with the layers changing roles. The other methods have only the first bands."}, "lowest_free_path_found": {"search": "PET-MAD relaxed 14 paths, towards 3 reversed states. The one that was kept, by its r²SCAN+rVV10 top, began as the route by the tetragonal structure, taken as a moving front. It has 4 high summits in PET-MAD, of which r²SCAN+rVV10 refined 1. No path began from the second, lower band with the layers changing roles, which might have led to a lower one.", "barrier_meV_per_formula_unit": {"r²SCAN+rVV10": 55.6, "r²SCAN": 46.9, "PBEsol": 48.2, "HSE06": 46.8}, "r²SCAN+rVV10": {"barrier_eV_per_cell": 1.78, "barrier_over_the_lowest_uniform_one": 0.76, "rows_of_oxygen_at_the_top": {"under a fifth of the way": 2, "on their way": 6, "over four fifths of the way": 0}}, "top": {"r²SCAN+rVV10": {"a_b_c_A": [5.314, 5.135, 5.146], "volume_per_cation_site_A3": 35.11, "by_element": {"La": {"coordination": 7.7, "bond_A": 2.423, "bader_charge_e": 2.16}, "Hf": {"coordination": 6.3, "bond_A": 2.123, "bader_charge_e": 2.73}, "O": {"coordination": 3.2, "bond_A": 2.141, "bader_charge_e": -1.36}, "F": {"coordination": 2.4, "bond_A": 2.189, "bader_charge_e": -0.81}}, "mean_anion_shifts_from_fluorite_A": {"tetragonal_along_a": 0.298, "polar_along_c": 0.068, "antipolar_along_c": 0.1}}, "gap_eV": {"r²SCAN+rVV10": 4.78, "HSE06": 5.97}}}, "changes": {"from": "HfO2, stress-free", "the barrier to uniform reversal by the tetragonal structure, in meV per formula unit": {"r²SCAN+rVV10": -12.1, "r²SCAN": -20.9, "PBEsol": -13.6, "LDA": -6.5, "HSE06": -16.4, "methods_agree_on_the_sign": "yes"}, "the barrier to uniform reversal with the layers changing roles, in meV per formula unit": {"r²SCAN+rVV10": 2.9, "r²SCAN": 6.4, "PBEsol": -0.8, "LDA": 2.0, "methods_agree_on_the_sign": "too close to tell"}, "the barrier to uniform reversal across the cation planes, in meV per formula unit": {"r²SCAN": -23.9, "PBEsol": -21.0, "LDA": -16.2, "HSE06": -26.3, "methods_agree_on_the_sign": "yes"}, "the barrier on the lowest free path found, in meV per formula unit": {"methods_agree_on_the_sign": "yes among these, but there is no value in LDA", "note": "The two paths lead to different reversed states, by different routes, which the methods can rank differently."}, "the polarisation that reverses by the tetragonal structure, in μC/cm²": {"r²SCAN+rVV10": -10.2, "r²SCAN": -11.1, "PBEsol": -10.8, "LDA": -10.9, "methods_agree_on_the_sign": "yes"}, "the polarisation that reverses across the cation planes, in μC/cm²": {"r²SCAN+rVV10": -2.9, "r²SCAN": -3.1, "PBEsol": -2.2, "LDA": -1.9, "methods_agree_on_the_sign": "yes"}}, "r²SCAN+rVV10_structure_at_the_top_by_the_tetragonal_structure": {"cell_A": [[10.656, 0.0, 0.0], [0.0, 10.289, 0.0], [0.0, 0.0, 10.272]], "fractional_positions": {"La": "0.9873 0.0036 0.0222; 0.2441 0.5052 0.2703; 0.4877 0.4966 0.5222; 0.5020 0.7540 0.7800", "Hf": "0.0100 0.9988 0.5265; 0.0031 0.2477 0.2878; 0.9879 0.2551 0.7780; 0.0082 0.5173 0.0131; 0.9982 0.4870 0.5326; 0.0052 0.7489 0.2689; 0.0028 0.7411 0.7632; 0.2459 0.0038 0.2685; 0.2605 0.0262 0.7831; 0.2235 0.2460 0.0187; 0.2474 0.2394 0.5151; 0.2582 0.5098 0.7790; 0.2438 0.7697 0.0212; 0.2298 0.7312 0.5258; 0.4998 0.9989 0.0378; 0.5183 0.0185 0.5276; 0.5053 0.2347 0.2711; 0.5025 0.2583 0.7794; 0.5048 0.5070 0.0187; 0.5132 0.7363 0.2685; 0.7741 0.0072 0.2882; 0.7711 0.9939 0.7585; 0.7213 0.2341 0.0234; 0.7383 0.2604 0.5143; 0.7620 0.5214 0.2869; 0.7637 0.5082 0.7860; 0.7408 0.7478 0.0262; 0.7395 0.7429 0.5265", "O": "0.1400 0.1356 0.1591; 0.1087 0.1213 0.3974; 0.1657 0.0988 0.6315; 0.1083 0.1436 0.8889; 0.0719 0.3738 0.1436; 0.1320 0.3649 0.4111; 0.0819 0.3489 0.6446; 0.1558 0.3938 0.9062; 0.1366 0.6390 0.1274; 0.0967 0.6316 0.4030; 0.1326 0.5946 0.6411; 0.1080 0.6338 0.8855; 0.1123 0.8743 0.1518; 0.1831 0.8752 0.3959; 0.0912 0.8451 0.6240; 0.1597 0.8825 0.8820; 0.3859 0.1374 0.1342; 0.3617 0.1110 0.3955; 0.4141 0.1187 0.6532; 0.3378 0.1791 0.8767; 0.3867 0.3517 0.3678; 0.3244 0.3679 0.6406; 0.4288 0.4237 0.8535; 0.4122 0.6209 0.1475; 0.3602 0.6615 0.3918; 0.3598 0.6362 0.6499; 0.3468 0.6384 0.9131; 0.3517 0.8826 0.1494; 0.3943 0.9203 0.8948; 0.6394 0.0995 0.1533; 0.6153 0.1244 0.3951; 0.6680 0.1079 0.6348; 0.5817 0.1330 0.9122; 0.5654 0.3450 0.1150; 0.6523 0.3669 0.3650; 0.5910 0.3337 0.6220; 0.6637 0.3609 0.8739; 0.6509 0.6138 0.1526; 0.6203 0.6263 0.3937; 0.6537 0.6127 0.6544; 0.6253 0.6136 0.9103; 0.5840 0.8433 0.1177; 0.6780 0.8649 0.3719; 0.5994 0.8668 0.6150; 0.6682 0.8821 0.8913; 0.8736 0.1580 0.1651; 0.8639 0.1349 0.4202; 0.9218 0.1079 0.6697; 0.8334 0.1370 0.8950; 0.8948 0.3928 0.3783; 0.8416 0.3770 0.6370; 0.9094 0.3967 0.8867; 0.9001 0.6186 0.1568; 0.8592 0.6498 0.3989; 0.8930 0.6218 0.6515; 0.8634 0.6361 0.9061; 0.8367 0.8747 0.1396; 0.9375 0.9101 0.3590; 0.8472 0.8848 0.6045; 0.9066 0.8804 0.8518", "F": "0.3345 0.3934 0.0866; 0.4445 0.8893 0.3869; 0.3365 0.8876 0.6316; 0.8037 0.3977 0.1202"}}, "notes_on_the_results": {"doubts": ["On the route with the layers changing roles none of HSE06's inner points lies above the end, so it's given no barrier.", "In LDA the band with the layers changing roles turns sharply at its highest image, which thus wasn't climbing when the band ended. So that barrier is only that image's height, and may be no saddle's.", "In LDA no saddle was found near the free path's top, so it has no value there."]}, "run_times": ["tighter r²SCAN+rVV10 relaxations of the phases in our DFT code, 15 runs (96 atoms): 56 to 272 s each on 8 vCPUs (AMD EPYC, Intel Xeon).", "one route's r²SCAN+rVV10 relaxations and elastic bands in our DFT code, with starts and steps from PET-MAD, 5 runs (96 atoms): 866 to 2,148 s each on 8 vCPUs (Intel Xeon).", "a search for paths with PET-MAD, and its r²SCAN+rVV10 saddles in our DFT code, 2 runs (96 atoms): 1,840 to 2,066 s each on 16 vCPUs (AMD EPYC).", "r²SCAN+rVV10 single points in our DFT code, with a search for lower electronic states and Bader charges (96 atoms): 5,020 s on 8 vCPUs (Intel Xeon).", "the phases, bands and saddle relaxed again in r²SCAN, in our DFT code, with steps from PET-MAD (96 atoms): 5,231 s on 8 vCPUs (Intel Xeon).", "tighter r²SCAN relaxations of the phases in our DFT code (96 atoms): 405 s on 8 vCPUs (AMD EPYC).", "r²SCAN single points in our DFT code, with a search for lower electronic states (96 atoms): 887 s on 8 vCPUs (AMD EPYC).", "the phases, bands and saddle relaxed again in PBEsol, in our DFT code, with steps from PET-MAD (96 atoms): 3,941 s on 8 vCPUs (Intel Xeon).", "tighter PBEsol relaxations of the phases in our DFT code (96 atoms): 288 s on 8 vCPUs (AMD EPYC).", "PBEsol single points in our DFT code, with a search for lower electronic states (96 atoms): 238 s on 8 vCPUs (AMD EPYC).", "the phases, bands and saddle relaxed again in LDA, in our DFT code, with steps from PET-MAD (96 atoms): 4,894 s on 8 vCPUs (Intel Xeon).", "tighter LDA relaxations of the phases in our DFT code (96 atoms): 213 s on 8 vCPUs (AMD EPYC).", "LDA single points in our DFT code, with a search for lower electronic states (96 atoms): 171 s on 8 vCPUs (AMD EPYC).", "HSE06 single points in our DFT code, with a search for lower electronic states, 3 runs (96 atoms): 25 to 113 s each on one H100.", "r²SCAN+rVV10 single points in our DFT code, with a search for lower electronic states and Berry phases (96 atoms): 3,101 s on 8 vCPUs (AMD EPYC).", "r²SCAN single points in our DFT code, with a search for lower electronic states and Berry phases (96 atoms): 2,706 s on 8 vCPUs (AMD EPYC).", "PBEsol single points in our DFT code, with a search for lower electronic states and Berry phases (96 atoms): 806 s on 8 vCPUs (AMD EPYC).", "LDA single points in our DFT code, with a search for lower electronic states and Berry phases (96 atoms): 704 s on 8 vCPUs (AMD EPYC).", "r²SCAN+rVV10 single points in our DFT code, with a search for lower electronic states, 3 runs (96 atoms): 286 to 502 s each on 8 vCPUs (Intel Xeon)."]}